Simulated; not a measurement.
{"formula": "Hf2RhAl3", "space_group": "R-3m", "property": "relaxed structure and formation energy", "method": {"name": "r²SCAN", "program": "dft", "known_error": "On alloys and other crystals with few anions or none in our tests, it missed measured formation enthalpies by 0.05 eV per atom and volumes by 1.5% on average. Its competing phases and elements may have used one too. Put on one zero, their energies agreed within 0.13 meV per atom in nine of ten, but about one magnetic run in fifty ended in another state."}, "notes": ["A learned potential took the relaxation's first steps, and DFT finished it. No distortion of lower symmetry was looked for, except any that an order of spins or orbitals brings, so the crystal may be unstable against one.", "The values with spin–orbit coupling rest on a further run, with no atom moved. All the others leave it out.", "The hull is built from a list of measured and predicted phases of these elements, in the same method. Most of those were relaxed by a learned potential and then loosely by DFT, which in a few left the potential's cell as it was.", "In our tests the cohesive energies of 22 transition metals missed by 0.4 eV per atom on average, and a compound carries its elements' errors in proportion.", "The states at the Fermi level are averaged over about 0.1 eV.", "The formation energy is relative to hcp Hf, fcc Rh and fcc Al."], "structure": {"cell": {"a": 5.251, "c": 12.546}, "sites": [["Hf", "6c", 0, 0, 0.3724], ["Rh", "3a", 0, 0, 0], ["Al", "9d", 0.5, 0, 0.5]], "relaxed_in": "r²SCAN", "before_relaxation": {"source": "a calculated one, made by putting other elements into a structure from the Materials Project or the Crystallography Open Database and relaxing it with the learned potential PET-OMat", "space_group": "R-3m", "cell": {"a": 5.268, "c": 12.604}, "sites": [["Hf", "6c", 0, 0, 0.3741], ["Rh", "3a", 0, 0, 0], ["Al", "9d", 0.5, 0, 0.5]]}}, "values": {"formation_energy_eV_per_atom": -0.742, "energy_above_hull_meV_per_atom": 0, "cohesive_energy_eV_per_atom": 5.57, "band_gap_eV": 0.0, "states_at_fermi_level_per_eV_per_atom": 0.63, "unenhanced_sommerfeld_coefficient_mJ_per_K2_per_mol_of_atoms": 1.48, "density_g_per_cm3": 8.99, "volume_Å3_per_atom": 16.64, "magnetic_order": "none", "formation_energy_with_spin_orbit_eV_per_atom": -0.745, "band_gap_with_spin_orbit_eV": 0.0, "states_at_fermi_level_with_spin_orbit_per_eV_per_atom": 0.63, "dimensions_of_bonding": 3, "is_polar": false, "nearest_neighbours_Å": {"Rh–Al": 2.58, "Hf–Al": 2.99}, "neighbours": {"Hf": "9 Al (3 at 2.99 and 6 at 3.08 Å), 3 Rh at 3.07 Å and 4 Hf (3 at 3.19 and 1 at 3.20 Å)", "Rh": "6 Al at 2.58 Å and 6 Hf at 3.07 Å [icosahedron]", "Al": "2 Rh at 2.58 Å, 4 Al at 2.63 Å and 6 Hf (2 at 2.99 and 4 at 3.08 Å) [icosahedron]"}, "lowest_mixture_of_other_formulas": [{"formula": "Hf6Rh7Al16", "space_group": "Fm-3m", "share_of_atoms": 0.62, "formation_energy_eV_per_atom": -0.862, "structure_is_from": "the Materials Project"}, {"formula": "Hf4Al3", "space_group": "P6/mmm", "share_of_atoms": 0.329, "formation_energy_eV_per_atom": -0.446, "structure_is_from": "the Materials Project"}, {"formula": "HfRhAl", "space_group": "Pnma", "share_of_atoms": 0.051, "formation_energy_eV_per_atom": -0.913, "structure_is_from": "our own calculations"}], "energy_above_that_mixture_meV_per_atom": -14}, "notes_on_the_results": {"notes": ["Another structure of this formula, one from Alexandria in space group P6_3/mmc, is level with the crystal, and has nearly the same volume.", "The relaxed crystal is itself among the listed phases, one from Alexandria.", "No lower state came from starting with parallel or opposed spins."]}, "run_times": {"relaxation_and_ground_state": ["r²SCAN single point, 10 runs: from 6 s (6 atoms, 7×7×7 k-mesh, light settings) to 26 s (12 atoms, 200 k-points, spin-polarised, light settings) on 4 vCPUs (AMD EPYC), summing to 2.2 min.", "r²SCAN single point, 2 runs (12 atoms, 200 k-points, spin-polarised, light settings): 10 to 15 s each on 16 vCPUs (AMD EPYC).", "r²SCAN relaxation (6 atoms, 7×7×7 k-mesh, 5 steps): 15 s on 4 vCPUs (AMD EPYC).", "r²SCAN relaxation (6 atoms, 1,024 k-points, 4 steps): 10 s on 16 vCPUs (AMD EPYC).", "r²SCAN single point with band energies (6 atoms, 448 k-points, bands at 247 k-points): 23 s on 4 vCPUs (AMD EPYC).", "r²SCAN single point with density of states (6 atoms, 6×6×6 k-mesh, 12×12×12 k-mesh for the density of states): 13 s on 4 vCPUs (AMD EPYC).", "r²SCAN+SOC single point with density of states (6 atoms, 6×6×6 k-mesh, 12×12×12 k-mesh for the density of states): 15 s on 16 vCPUs (AMD EPYC).", "Together these used 26 vCPU-minutes."]}}